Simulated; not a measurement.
{"material": "amorphous W₇₉N₂₁", "nominal_atomic_percent": {"N": 21.0, "W": 79.0}, "how_its_cells_were_made": "The learned potential PET-MAD-S 1.6 cooled 6 melts of about 100 atoms (starting temperature 4500 K) at 99 K/ps, with its pressure corrected to DFT's, to 45% of their starting temperature, and then to 300 K in a few ps. VASP, in r²SCAN at one k-point, without spin, then relaxed each glass's atoms and volume at 0 K. Springs keep nitrogen atoms from pairing while a cell is hot, so a real melt might lose that nitrogen as gas. So fast a quench leaves more disorder than a real glass has, and the composition may really crystallise or unmix.", "cells": 6, "density": {"method": "The volume that VASP's r²SCAN gave after the learned potential's quench.", "known_error": "Against 31 measured amorphous metals it was 3% high on average, and its root-mean-square error in a change was 9%.", "g_per_cm3": 17.0}, "resistivity": {"method": "Calculated by the Kubo–Greenwood formula, in r²SCAN without spin, by our plane-wave PAW DFT code, at 500 eV on a shifted 3×3×3 mesh. The formula's delta function is broadened to a half-width of 0.1 eV at 1/e of its height. The cells' conductivities are averaged over the axes and then over the cells. The structure is VASP's relaxed one, with no thermal motion, so the temperature enters only by the Fermi function. Spin–orbit coupling, localisation beyond the cell, and a real sample's impurities, voids and surfaces are left out.", "known_error": "It narrowly missed our bar on 93 measured amorphous metals with under 40% of Mn, Fe and Co. It was about 10% low on average, and the root-mean-square error of the logarithm was 26% (32% among films), against 53% for one constant. By a split made afterwards, the 71 that are based on transition metals give 21% against 28%, with 83% of clearly different pairs in the right order, where our bar is 85%. All ten that measure over 300 µΩ cm came out at 0.4 to 0.7 of that. Only one of the 93 held nitrogen, and none was a boride or phosphide of an early transition metal.", "numerical_tests": "In tests on other cells, a 4×4×4 mesh moved seven resistivities by −2 to +7%. In PBEsol, 200 atoms moved three glasses' by about 1%, and raised a better conductor's by 19%. Our own sum on VASP's matrix elements agreed within 3% in three cells, in r²SCAN and PBEsol.", "cautions": ["Some of these results are doubtful; see the notes after them."], "at_300_k_microohm_cm": 171.0, "its_standard_error_over_the_cells": 3.0, "by_cell_microohm_cm": {"1": 168.0, "2": 178.0, "3": 158.0, "4": 177.0, "5": 176.0, "6": 170.0}, "at_other_broadenings_microohm_cm": {"0.05 eV": 180.0, "0.2 eV": 163.0, "0.4 eV": 158.0}, "notes_on_the_results": {"cautions": ["In cell 2, Bragg reflections are stronger than in most of our glasses, and such partial order can lower the resistivity.", "In cells 2 and 4, the program found no broadening at which the conductivity is level at 300 K.", "Among the checked alloys that were calculated at 100 to 200 µΩ cm, one constant did as well as this method (22%), so a small difference from another such alloy may not be real."]}}, "thermal_conductivity": {"method": "The electrons' part is from the same Kubo–Greenwood sums, in r²SCAN without spin, by our plane-wave PAW DFT code. The vibrations' part is by the harmonic theory of Allen and Feldman, in r²SCAN without spin, by our plane-wave PAW DFT code. That relaxed the atoms of cells 1 and 2 again, and found the force constants by perturbation theory, at 500 eV and Γ with the levels smeared by 0.2 eV. They were interpolated to 4×4×4 wavevectors, and the theory's delta function was given a standard deviation of 0.49 to 0.53 meV. The structure is frozen at every temperature. Anharmonicity and the long free paths of sound waves are left out.", "known_error": "It failed our check on 17 totals from laboratories, with a root-mean-square error of the logarithm of 44%, against 42% for a guess from one resistivity for all. Without one paper's three Fe–Sn films, whose values are indirect, those are 27 and 39%. By a split made afterwards, the seven non-magnetic ones, all bulk glasses of Zr or Pd, give 9 and 15%, but are too few to judge by. The electrons' part has the resistivity's error. In five non-magnetic glasses the vibrations' part was 0.4 to 0.8 of what the measured total leaves after the Wiedemann–Franz law. Only room temperature was compared.", "total_at_300_k_w_per_m_k": 4.85, "electrons_part_at_300_k_w_per_m_k": 4.29, "their_lorenz_number_v2_per_k2": 2.44e-08, "vibrations_part_at_300_k_w_per_m_k": 0.56, "total_by_temperature_w_per_m_k": {"100 K": 1.88, "150 K": 2.66, "200 K": 3.4, "250 K": 4.13, "300 K": 4.85, "400 K": 6.3, "500 K": 7.76, "600 K": 9.26}}, "thermopower": {"method": "The same Kubo–Greenwood sums, in r²SCAN without spin, by our plane-wave PAW DFT code.", "known_error": "It isn't converged in the mesh or the broadening, and halving or doubling that flipped its sign in about a third of 270 alloys. In three papers' nine glasses, eight of them based on Ca or Ga, its sign was right, and its root-mean-square error was 4 µV/K, against 6 for guessing zero. It didn't follow their changes with composition.", "at_300_k_microvolt_per_k": -1.3, "its_standard_error_over_the_cells": 2.0, "at_other_broadenings_microvolt_per_k": {"0.05 eV": -4.4, "0.2 eV": -1.4}}, "density_of_states": {"method": "Our sums over the same levels, in r²SCAN without spin, by our plane-wave PAW DFT code, each broadened by exp(−x²/s²) with s = 0.15 eV, and counting both spins.", "known_error": "It wasn't checked against measurements. A measured Sommerfeld coefficient is larger than the bare one, by the electrons' coupling to vibrations and spins.", "at_the_fermi_level_per_ev_and_atom": 0.52, "bare_sommerfeld_coefficient_mj_per_k2_and_mole_of_atoms": 1.2, "by_depth_below_the_fermi_level_per_ev_and_atom": {"0.5 eV": 0.59, "1 eV": 0.67, "1.5 eV": 0.75, "2 eV": 0.81, "2.5 eV": 0.9, "3 eV": 0.94, "3.5 eV": 0.88, "4 eV": 0.74, "4.5 eV": 0.65, "5 eV": 0.55, "5.5 eV": 0.44, "6 eV": 0.38, "6.5 eV": 0.43, "7 eV": 0.46, "7.5 eV": 0.47, "8 eV": 0.44}}, "thermodynamics": {"method": "Our harmonic sums over the modes of cells 1 and 2, in r²SCAN without spin, by our plane-wave PAW DFT code, at constant volume and with no part for electrons or spins.", "known_error": "They weren't checked against measurements. They leave out anharmonicity, expansion, the glass transition and the configurational entropy.", "heat_capacity_j_per_g_k": {"100 K": 0.0976, "150 K": 0.12, "200 K": 0.134, "250 K": 0.142, "300 K": 0.148, "400 K": 0.156, "500 K": 0.16, "600 K": 0.162}, "vibrational_entropy_at_300_k_j_per_k_and_mole_of_atoms": 31.6, "zero_point_energy_mev_per_atom": 41.4}, "run_times": ["r²SCAN ground state and Kubo–Greenwood sums in our DFT code, 6 runs (97 to 104 atoms): 172 to 257 s each on 16 vCPUs (AMD EPYC).", "r²SCAN relaxation, perturbation theory and Allen–Feldman sums in our DFT code, 2 runs (97 to 104 atoms): 633 to 884 s each on 16 vCPUs (AMD EPYC)."]}